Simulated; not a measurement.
{"formula": "SrAlF6", "space_group": "Fm-3m", "property": "plasma frequency and Fermi velocity", "method": {"name": "r²SCAN", "program": "The DFT code and BoltzTraP2 26.3.1", "known_error": "In our tests on 28 metals, its plasma frequencies missed the measured ones by 13% in the median and were mostly too high, most of all in the magnets Fe and FeSn, at 1.7 and 2.6 times the measured."}, "notes": ["BoltzTraP2 interpolated the bands from 328 irreducible k-points. The sums over the Fermi surface are at 300 K, without spin–orbit coupling. The plasma frequency is Drude's, unscreened. All electrons are taken to have one mean free path λ, which isn't calculated. Correlations that make electrons heavier are left out.", "These are the figures of the magnetic order that is given, and can change much with that order.", "The remaining notes are on the crystal's structure and ground state.", "r²SCAN can give a metal moments that are too large, or that the real one lacks, and can choose the wrong order."], "caution": "The crystal's structure or ground state is in some doubt; see the notes after the results.", "values": {"plasma_frequency_eV": 0.88, "rms_fermi_velocity_1e5_m_per_s": 0.58, "resistivity_times_mean_free_path_1e-16_ohm_m2": 39.3, "spin_polarisation_of_current_percent": -100}, "structure": {"cell": {"a": 8.408}, "sites": [["Sr", "4a", 0, 0, 0], ["Al", "4b", 0.5, 0.5, 0.5], ["F", "24e", 0.2869, 0, 0]], "relaxed_in": "r²SCAN", "starting_structure": "a calculated one from the Alexandria database"}, "ground_state": {"method": "r²SCAN", "program": "dft", "energy_above_hull_meV_per_atom": 168, "magnetic_order": "ferromagnetic", "kind_of_order_is_decided_in_this_method": false}, "notes_on_the_results": {"notes": ["The mean plasma frequency is 0.00 eV for the majority spin and 0.88 eV for the minority spin, which add in squares. In these sums the two spins have 0.00 and 1.64 states per eV and atom. With one relaxation time, the current's spin polarisation is 100%, in favour of the minority spin.", "The remaining notes are on the crystal's structure and ground state.", "The magnetic order is undecided, since the lowest states are too close to rank with confidence.", "The crystal's carriers and moments are those of holes in its anions' p bands. A functional without exact exchange spreads such holes too far, and so can a hybrid on the same symmetric structure. A real crystal would probably trap them, on single anions or in bonds between two, and not be a magnetic metal."]}, "run_times": {"this_property": ["r²SCAN single point with band energies (8 atoms, 864 k-points, bands at 29 k-points, spin-polarised): 18 s on 4 vCPUs (AMD EPYC).", "r²SCAN single point with band energies, 6 runs (8 atoms, 864 k-points, spin-polarised): from 8 s (bands at 56 k-points) to 19 s (bands at 320 k-points) on 16 vCPUs (AMD EPYC), summing to 78 s.", "BoltzTraP2, band interpolation and Boltzmann transport, 4 runs (8 atoms, 7 bands): from 4 s (29 irreducible k-points) to 7 s (328 irreducible k-points) on 4 vCPUs (AMD EPYC), summing to 19 s.", "Together these used 23 vCPU-minutes."]}}